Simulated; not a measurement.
{"formula": "BaCaMoF7", "space_group": "P2_1/c", "property": "magnetic ground state among collinear orders", "method": {"name": "r²SCAN+U (U = 2.7 eV on Mo)", "program": "dft", "known_error": "On oxides and halides with a U in our tests, it told rightly whether a magnet has a net moment or is an antiferromagnet in 158 of 184, missed measured ordered moments by 0.3 μB on average, and gave an order to 10 of 11 that really have none. Its competing phases and elements may have used any of our builds. Put on one zero, their energies agreed within 0.13 meV per atom in nine of ten, but about one magnetic run in fifty ended in another state."}, "notes": ["The moments are spins alone, and a site's is that within a sphere whose radius is about 0.4 of its atom's shortest bond. That holds only a third to three quarters of a 4d or 5d ion's spin.", "A label such as F1 counts that element's sites, in the structure's order.", "The gap in r²SCAN+U may be too narrow, but a U on Mo or W can also open a gap in a crystal that is really a metal."], "caution": "Some of these results are doubtful; see the notes after them.", "values": {"magnetic_order": "ferromagnetic", "kind_of_order_is_decided_in_this_method": false, "net_moment_μB_per_formula_unit": 3.0, "magnetisation_T": 0.23, "site_moments_μB": {"Mo": 1.73, "F1": 0.03, "F6": 0.04, "F7": 0.03}}, "structure": {"cell": {"a": 5.709, "b": 10.952, "c": 9.654, "beta": 90.91}, "sites": [["Ba", "4e", 0.2264, 0.1512, 0.4772], ["Ca", "4e", 0.198, 0.5724, 0.3594], ["Mo", "4e", 0.3063, 0.6558, 0.704], ["F", "4e", 0.0053, 0.7432, 0.7758], ["F", "4e", 0.086, 0.5177, 0.1476], ["F", "4e", 0.1581, 0.508, 0.602], ["F", "4e", 0.2137, 0.7361, 0.519], ["F", "4e", 0.3869, 0.1067, 0.8908], ["F", "4e", 0.4139, 0.5577, 0.8746], ["F", "4e", 0.4891, 0.6928, 0.2749]], "relaxed_in": "r²SCAN+U (U = 2.7 eV on Mo)", "starting_structure": "a calculated one from the Alexandria database"}, "ground_state": {"method": "r²SCAN+U", "program": "dft", "energy_above_hull_meV_per_atom": 24}, "notes_on_the_results": {"notes": ["The lowest orders that were compared lie within 1 meV per magnetic atom of each other, so in this method the crystal would order only below about 10 K, if at all, unless other pairs of spins couple more strongly.", "The magnetic order is undecided, since the lowest states are too close to rank with confidence. One of them has opposed spins and no net moment, and the values are for another.", "This is the lowest state found from 14 collinear starts. With the full k-points, and relaxed only where that promised a gain, the best other state, in which the share of Mo–Mo pairs that are opposed is all at 5.25 Å, none at 5.69 Å and none at 5.71 Å, lies within 0.1 meV per Mo of it."]}}